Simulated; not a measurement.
{"film": "amorphous InGaZnO₄", "guest": "Co", "charge": "+2", "method": "Plane-wave PAW DFT in our DFT code, at Γ, in fixed periodic cells with one added atom of the guest. Many starts were proposed by a learned potential, and r²SCAN found every structure here, with a cutoff of 330 eV, coarse grids and a held total spin. Energies are single points at those structures, with a free spin and the program's search for lower electronic states, in r²SCAN, r²SCAN+rVV10 and PBEsol at 570 eV, and in HSE06 and DD-PBE0 at 510 eV. (The cutoffs are smooth, and the program's warnings quote their upper ends, 10% higher.) Another method may prefer another site, spin or path than r²SCAN's. DD-PBE0 is PBE0 with 1/ε∞ of exact exchange, here 0.25. A full shell with a wide gap was tested for a magnetic state only in r²SCAN. There is no spin–orbit coupling, and no thermal or zero-point term. A cell's highest filled and lowest empty Kohn–Sham levels are given where they lie at the guest, shifted for its images, which can put them outside the gap.", "cells": "The film is modelled by 6 periodic cells, with no surface, which were chosen from 8 for a low energy and a wide gap. First the learned potential PET-MAD-S 1.6 quenched them from the melt at a median rate of about 60 K/ps, with springs to keep hot anions from pairing. r²SCAN, in an earlier build of our DFT code, then aged each by keeping whichever of over 100 local disturbances lowered it, and r²SCAN+rVV10 relaxed it to zero stress. This record uses 3 of them.", "check_against_measurements": "This film and charge haven't been checked. In the method's main check, which it missed, singly charged ions' barriers in SiO₂ and As₂Se₃ were about a quarter too low. Six looser comparisons were from 56% too low to 31% too high, and four disputed or doubtful measurements were missed by factors of 2 to 9.", "known_errors": "Cells' barriers scatter by a median 21% of their mean. A missed chain leaves a barrier too high, and a missed site too low. Searched twice as hard from another seed, 11 barriers under 2.8 eV moved by a mean of 7% (37% at worst). Higher ones are usually too high: 11 moved by a mean of 12% (39% at worst), mostly downwards. The RPA, at r²SCAN's structures, differed from 113 full shells' barriers by a mean of 4%, and VASP's r²SCAN from 14 barriers by 1%. In cells four times as large, 9 barriers at charge +1 moved by a mean of 1.4%, and 3 other saddles weren't found again. Real films have rarer and deeper traps, and other defects, than a few small cells do.", "film_alone": {"atoms_in_a_cell": {"Ga": 15, "In": 15, "O": 60, "Zn": 15}, "density_g_per_cm3": 6.12, "r²SCAN_permittivity_at_Γ_as_a_median_of_three_cells": {"static": 12.6, "optical": 3.97}, "gap_at_Γ_eV": {"r²SCAN": 1.51, "r²SCAN+rVV10": 1.47, "PBEsol": 0.96, "HSE06": 2.66, "DD-PBE0": 3.38}}, "definitions": "A cell's barrier is the highest top on the lowest chain of hops found that takes the guest from its lowest site to a site at least 10 Å away, and counts from the lowest site. The search, in r²SCAN, pulled the guest from the low sites in many directions, ran elastic bands between some of them, converged the saddles that mattered, and relaxed to both sides of each. The other methods were run only at the first site and r²SCAN's one or two highest tops, so they can miss their own highest. It's that atom's own barrier, with no field and no other defect. The charge is the whole cell's, and the barrier has no correction for its images. The film's strain energy is that of its atoms as they stand, with the guest taken away, over the untouched film. Its lasting change compares the last site with the first, each emptied and relaxed. Two of the film's atoms count as bonded up to 0.33 Å over their covalent radii's sum, unless both are Si, Ge, B or P and they share two or more N, O or C neighbours. A bond is listed as broken or made only if their distance also changes by over 0.5 Å, and a metal's contacts with metals, Si or Ge aren't listed.", "mean_barrier_eV": {"r²SCAN": 2.24, "r²SCAN+rVV10": 2.24, "PBEsol": 2.09, "HSE06": 2.3, "DD-PBE0": 2.3}, "methods_spread_percent_of_r²SCAN's": 9, "methods_agree_on_the_cells'_order": true, "rates": {"about": "log₁₀ of the rate a second of such a move, from each method's mean barrier, with an assumed prefactor of 10¹³ a second, no field, and the film and the charge unchanged. An error of 0.2 eV is 1.5 powers of ten at 400 °C.", "100 °C": {"r²SCAN": -17.3, "r²SCAN+rVV10": -17.3, "PBEsol": -15.2, "HSE06": -18.1, "DD-PBE0": -18.1, "r²SCAN's_slowest_and_fastest_cells": [-18.7, -15.7]}, "400 °C": {"r²SCAN": -3.8, "r²SCAN+rVV10": -3.8, "PBEsol": -2.6, "HSE06": -4.2, "DD-PBE0": -4.2, "r²SCAN's_slowest_and_fastest_cells": [-4.6, -2.9]}}, "by_cell": {"cell 1": {"search": "5 paths that a learned potential proposed, 218 pulls and 39 bands met 117 sites and 20 converged saddles, in 7,677 force calls, of which the last 3,774 gained little or nothing.", "barrier_eV": {"r²SCAN": 2.25, "r²SCAN+rVV10": 2.26, "PBEsol": 2.17, "HSE06": 2.29, "DD-PBE0": 2.3}, "r²SCAN": {"lowest_site": {"film's_bonds_changed": {"broken": {"Ga–O": 2, "Zn–O": 5}, "made": {"Ga–O": 2, "Zn–O": 3}}, "neighbours_Å": "O 1.97, O 2.02, O 2.10, O 2.13, O 2.13", "guest's_Bader_charge_e": 1.42, "cell's_moment_μB": 3.0, "guest's_Hirshfeld_moment_μB": 2.69, "highest_filled_level": {"over_the_film's_valence_edge_eV": 0.96, "share_on_the_guest": 0.8}, "film's_strain_energy_eV": 4.11, "atoms_within_3.6_Å_of_the_guest_xyz": "O -1.02 1.48 0.80; O 0.80 -1.39 -1.23; O 1.64 1.11 -0.70; O -1.32 -1.56 0.61; O -1.40 0.14 -1.61; O 1.35 0.48 2.14; Ga -0.41 -1.12 -2.81; In -2.90 -1.15 -0.77; Ga -1.36 1.81 -2.28; Zn 1.18 2.99 -0.45; In -0.31 -3.21 -0.43; Zn 3.28 0.38 -0.01; In -0.01 2.23 2.45; Ga -2.71 2.10 0.49; Ga 0.61 -0.72 3.38; O 0.51 0.48 -3.44; O -1.54 -2.47 -2.05; Ga 2.52 -2.25 -1.22"}, "highest_top": {"distance_from_the_lowest_site_Å": 1.7, "film's_bonds_changed_since_then": {"broken": {"Zn–O": 2}, "made": {"Zn–O": 2}}, "neighbours_Å": "O 1.82, O 1.85, O 2.08, Zn 3.08", "guest's_Bader_charge_e": 1.25, "cell's_moment_μB": 3.0, "guest's_Hirshfeld_moment_μB": 2.58, "highest_filled_level": {"over_the_film's_valence_edge_eV": 0.2, "share_on_the_guest": 0.69}, "film's_strain_energy_eV": 3.53, "atoms_within_3.6_Å_of_the_guest_xyz": "O -0.63 -1.51 -0.81; O -0.31 1.76 -0.47; O 1.89 0.56 0.66; O -0.02 -1.67 2.00; Ga 1.55 -0.58 2.11; Zn 2.44 -0.04 -1.15; O -0.07 1.09 2.54; In 0.79 2.55 1.15; O -0.55 0.36 -3.01; Zn -1.99 0.80 2.21; O -2.81 -0.69 1.26; In -1.88 -2.48 0.62; In -2.07 -0.91 -2.29; Ga -1.97 2.38 -0.92; O 1.68 -1.23 -2.58; O 2.39 -2.12 1.35; O -3.14 0.86 -1.47"}, "hops": [{"top_eV": 2.25, "neighbours_at_the_top_Å": "O 1.82, O 1.85, O 2.08, Zn 3.08", "next_site_eV": 1.12, "neighbours_there_Å": "O 1.96, O 2.03, O 2.08, O 2.11, O 2.19, Zn 2.56", "guest_moves_Å": 2.6, "film's_largest_move_Å": 3.2, "lesser_sites_passed": 3}, {"top_eV": 1.69, "neighbours_at_the_top_Å": "O 1.85, O 1.93, O 1.99, O 2.42", "next_site_eV": 0.57, "neighbours_there_Å": "O 1.86, O 2.05, O 2.06, O 2.07", "guest_moves_Å": 3.9, "film's_largest_move_Å": 1.8, "lesser_sites_passed": 4}, {"top_eV": 1.57, "neighbours_at_the_top_Å": "O 1.86, O 1.94, O 2.08, O 2.16, In 2.69", "next_site_eV": 0.97, "neighbours_there_Å": "O 1.95, O 2.13, O 2.16, O 2.16, O 2.18, Zn 2.52", "guest_moves_Å": 1.8, "film's_largest_move_Å": 1.8, "lesser_sites_passed": 2}, {"top_eV": 1.27, "neighbours_at_the_top_Å": "O 1.90, O 1.92, O 1.93, O 2.42", "next_site_eV": 0.38, "neighbours_there_Å": "O 1.92, O 1.96, O 2.00, O 2.02", "guest_moves_Å": 2.5, "film's_largest_move_Å": 2.2, "lesser_sites_passed": 2}, {"top_eV": 1.46, "neighbours_at_the_top_Å": "O 1.90, O 1.97, O 2.03, O 2.35", "next_site_eV": 0.5, "neighbours_there_Å": "O 1.93, O 1.96, O 1.96, O 1.97", "guest_moves_Å": 2.7, "film's_largest_move_Å": 2.2, "lesser_sites_passed": 2}, {"top_eV": 1.68, "neighbours_at_the_top_Å": "O 2.00, O 2.07, O 2.12, O 2.30", "next_site_eV": 1.64, "neighbours_there_Å": "O 1.97, O 2.00, O 2.03, O 2.46", "guest_moves_Å": 1.8, "film's_largest_move_Å": 1.2, "lesser_sites_passed": 3}], "film's_bonds_changed_at_the_end": {"broken": {"Ga–O": 3, "Zn–O": 3}, "made": {"Ga–O": 2, "Zn–O": 3}}, "lasting_change_in_the_film_eV": -0.71}}, "cell 2": {"search": "4 paths that a learned potential proposed, 243 pulls and 6 bands met 111 sites and 24 converged saddles, in 7,400 force calls, of which the last 3,834 gained little or nothing.", "barrier_eV": {"r²SCAN": 2.35, "r²SCAN+rVV10": 2.35, "PBEsol": 2.24, "HSE06": 2.28, "DD-PBE0": 2.29}, "r²SCAN": {"lowest_site": {"film's_bonds_changed": {"broken": {"Ga–O": 1, "In–O": 1}, "made": {"In–O": 1}}, "neighbours_Å": "O 1.91, O 1.94, O 1.99, O 1.99", "guest's_Bader_charge_e": 1.3, "cell's_moment_μB": 3.0, "guest's_Hirshfeld_moment_μB": 2.62, "highest_filled_level": {"over_the_film's_valence_edge_eV": 0.38, "share_on_the_guest": 0.8}, "film's_strain_energy_eV": 2.18, "atoms_within_3.6_Å_of_the_guest_xyz": "O -1.82 -0.05 -0.60; O 0.97 0.89 -1.42; O 1.24 0.82 1.32; O -0.50 -1.51 1.20; Zn 1.44 -1.07 2.21; Ga -2.28 -1.72 0.55; In 2.77 1.34 -0.04; In -2.67 1.36 0.70; Ga 0.87 -0.01 -3.01; O -1.50 1.43 2.41; Zn 0.22 2.75 -1.58; Ga 0.30 1.77 2.64; O -1.29 2.92 -0.34; O 2.19 -2.25 0.74; In 0.34 -3.29 0.58; Ga -2.35 -0.85 -2.29; O 1.00 -2.91 -1.46; O -2.12 -2.49 -1.13; O -0.69 -0.96 -3.30; Ga 2.64 -1.93 -1.30"}, "highest_top": {"distance_from_the_lowest_site_Å": 6.9, "film's_bonds_changed_since_then": {"broken": {"Ga–O": 1, "In–O": 3, "Zn–O": 3}, "made": {"In–O": 2, "Zn–O": 2}}, "neighbours_Å": "O 1.94, O 1.95, O 2.16, O 2.18", "guest's_Bader_charge_e": 1.3, "cell's_moment_μB": 3.0, "guest's_Hirshfeld_moment_μB": 2.62, "highest_filled_level": {"over_the_film's_valence_edge_eV": 0.03, "share_on_the_guest": 0.76}, "film's_strain_energy_eV": 3.67, "atoms_within_3.6_Å_of_the_guest_xyz": "O 1.76 -0.16 0.79; O -1.40 -1.25 0.52; O 0.76 -0.79 -1.86; O 0.89 1.80 -0.84; In -1.12 2.29 -1.09; In 2.29 -1.61 -0.70; Zn 1.16 -0.84 2.52; O -1.77 2.15 0.95; O -2.20 0.67 -1.89; O -0.52 -0.05 2.94; In -2.74 -1.24 -1.07; In 1.21 1.03 -2.90; Zn -2.21 -0.93 2.38; Zn 3.09 1.34 0.66; Zn -0.89 -3.09 1.25"}, "hops": [{"top_eV": 2.06, "top_is": "the highest point of a pull or a band, as no saddle converged", "neighbours_at_the_top_Å": "O 1.85, O 1.91, O 2.07, O 2.30, O 2.37, Zn 2.58", "next_site_eV": 1.14, "neighbours_there_Å": "O 1.93, O 1.95, O 1.95, O 1.96", "guest_moves_Å": 3.1, "film's_largest_move_Å": 0.6, "lesser_sites_passed": 3}, {"top_eV": 2.21, "neighbours_at_the_top_Å": "O 1.85, O 1.87, O 2.04, O 2.20, Zn 2.77", "next_site_eV": 1.7, "neighbours_there_Å": "O 1.88, O 1.90, O 2.03, O 2.06, Zn 2.58", "guest_moves_Å": 2.2, "film's_largest_move_Å": 1.3, "lesser_sites_passed": 2}, {"top_eV": 2.28, "neighbours_at_the_top_Å": "O 1.87, O 1.94, O 1.96, O 2.49, Zn 2.75, Ga 3.00", "next_site_eV": 0.67, "neighbours_there_Å": "O 2.03, O 2.05, O 2.08, O 2.14, O 2.27, Zn 2.52", "guest_moves_Å": 4.7, "film's_largest_move_Å": 1.4, "lesser_sites_passed": 4}, {"top_eV": 2.35, "neighbours_at_the_top_Å": "O 1.94, O 1.95, O 2.16, O 2.18", "next_site_eV": 1.82, "neighbours_there_Å": "O 1.90, O 1.91, O 1.97, O 2.20", "guest_moves_Å": 3.5, "film's_largest_move_Å": 1.5, "lesser_sites_passed": 5}, {"top_eV": 2.31, "neighbours_at_the_top_Å": "O 1.95, O 2.02, O 2.12, O 2.25, O 2.35, In 2.67", "next_site_eV": 1.2, "neighbours_there_Å": "O 1.96, O 1.99, O 2.00, O 2.13, O 2.25, Zn 2.44", "guest_moves_Å": 4.4, "film's_largest_move_Å": 1.5, "lesser_sites_passed": 6}, {"top_eV": 1.88, "neighbours_at_the_top_Å": "O 1.86, O 1.87, O 1.88, Ga 3.06", "next_site_eV": 1.69, "neighbours_there_Å": "O 1.86, O 1.87, O 1.93, O 2.09, In 2.60", "guest_moves_Å": 1.7, "film's_largest_move_Å": 0.8, "lesser_sites_passed": 1}], "film's_bonds_changed_at_the_end": {"broken": {"Ga–O": 1, "In–O": 2, "Zn–O": 1}, "made": {"Ga–O": 1, "In–O": 1}}, "lasting_change_in_the_film_eV": 0.0}}, "cell 3": {"search": "15 paths that a learned potential proposed, 493 pulls and 18 bands met 215 sites and 66 converged saddles, in 17,080 force calls, of which the last 3,751 gained little or nothing. It had gone on from a lower site that was found after it first ended.", "barrier_eV": {"r²SCAN": 2.13, "r²SCAN+rVV10": 2.1, "PBEsol": 1.86, "HSE06": 2.32, "DD-PBE0": 2.33}, "r²SCAN": {"lowest_site": {"film's_bonds_changed": {"broken": {"Ga–O": 5, "Zn–O": 3}, "made": {"Ga–O": 2, "Zn–O": 2}}, "neighbours_Å": "O 1.95, O 1.97, O 2.00, O 2.05", "guest's_Bader_charge_e": 1.33, "cell's_moment_μB": 3.0, "guest's_Hirshfeld_moment_μB": 2.65, "highest_filled_level": {"over_the_film's_valence_edge_eV": 0.65, "share_on_the_guest": 0.8}, "film's_strain_energy_eV": 2.91, "atoms_within_3.6_Å_of_the_guest_xyz": "O -0.47 -0.35 1.86; O -1.92 -0.02 -0.44; O 0.99 1.51 -0.86; O 1.70 -1.07 -0.37; O -1.13 2.38 1.32; Ga -2.43 -1.74 0.08; In 2.89 0.80 0.03; O 2.01 1.36 1.83; O -1.16 -2.74 -0.69; In 0.07 1.39 2.92; In 0.03 3.29 -0.25; Zn 1.11 1.35 -2.81; Ga 2.14 -2.36 0.93; Zn -2.39 0.27 2.31; In -2.30 0.71 -2.38; O -1.75 2.63 -1.56; Zn -2.93 2.02 0.17"}, "highest_top": {"distance_from_the_lowest_site_Å": 9.6, "film's_bonds_changed_since_then": {"broken": {"Ga–O": 3, "Zn–O": 3}, "made": {"Ga–O": 6, "Zn–O": 3}}, "neighbours_Å": "O 1.85, O 1.91, O 2.16, O 2.19, O 2.25, Ga 2.58, In 2.70", "guest's_Bader_charge_e": 1.27, "cell's_moment_μB": 3.0, "guest's_Hirshfeld_moment_μB": 2.53, "highest_filled_level": {"over_the_film's_valence_edge_eV": -0.0, "share_on_the_guest": 0.75}, "film's_strain_energy_eV": 3.33, "atoms_within_3.6_Å_of_the_guest_xyz": "O 1.72 -0.67 -0.06; O -1.83 0.29 0.45; O -1.13 0.07 -1.84; O -0.51 -2.13 -0.20; O 0.63 2.07 0.61; Ga -2.00 -1.36 -0.91; Ga -1.75 1.74 -0.84; In 1.80 0.59 1.92; Zn 1.21 -2.22 -1.23; Ga 3.23 0.02 -0.82; O 0.34 0.27 3.34; O 1.10 -1.23 -3.15; Ga -0.70 -0.87 -3.40; O 2.64 1.17 -2.15"}, "hops": [{"top_eV": 1.82, "neighbours_at_the_top_Å": "O 1.87, O 1.90, O 1.95, O 2.39, O 2.45, Zn 2.55", "next_site_eV": 1.33, "neighbours_there_Å": "O 1.86, O 1.95, O 2.02, O 2.13", "guest_moves_Å": 2.4, "film's_largest_move_Å": 2.3, "lesser_sites_passed": 7}, {"top_eV": 1.92, "neighbours_at_the_top_Å": "O 1.85, O 1.94, O 2.02, O 2.39", "next_site_eV": 1.28, "neighbours_there_Å": "O 2.00, O 2.01, O 2.02, O 2.07, O 2.42", "guest_moves_Å": 1.0, "film's_largest_move_Å": 1.3, "lesser_sites_passed": 1}, {"top_eV": 1.9, "neighbours_at_the_top_Å": "O 1.92, O 1.94, O 1.99", "next_site_eV": 0.95, "neighbours_there_Å": "O 1.95, O 1.96, O 2.10, O 2.11, O 2.31", "guest_moves_Å": 2.9, "film's_largest_move_Å": 2.9, "lesser_sites_passed": 8}, {"top_eV": 1.92, "neighbours_at_the_top_Å": "O 1.89, O 1.92, O 2.07, O 2.43, O 2.45", "next_site_eV": 0.68, "neighbours_there_Å": "O 1.88, O 1.90, O 2.00, O 2.01", "guest_moves_Å": 2.7, "film's_largest_move_Å": 2.5, "lesser_sites_passed": 2}, {"top_eV": 2.0, "neighbours_at_the_top_Å": "O 1.87, O 1.88, O 1.99, In 2.58", "next_site_eV": 1.25, "neighbours_there_Å": "O 2.03, O 2.06, O 2.08, O 2.12, O 2.27, O 2.49, In 2.68", "guest_moves_Å": 2.5, "film's_largest_move_Å": 1.8, "lesser_sites_passed": 1}, {"top_eV": 2.13, "neighbours_at_the_top_Å": "O 1.85, O 1.91, O 2.16, O 2.19, O 2.25, Ga 2.58, In 2.70", "next_site_eV": 1.14, "neighbours_there_Å": "O 1.99, O 2.02, O 2.02, O 2.12, O 2.19", "guest_moves_Å": 3.7, "film's_largest_move_Å": 0.5, "lesser_sites_passed": 2}], "film's_bonds_changed_at_the_end": {"broken": {"Ga–O": 3, "Zn–O": 3}, "made": {"Ga–O": 5, "Zn–O": 3}}, "lasting_change_in_the_film_eV": -0.98}}}, "doubts": ["Some of these results are doubtful; see the notes after them."], "notes_on_the_results": {"doubts": ["At the lowest site in cell 1, the program questions the state or energy in PBEsol (changed_orbitals).", "At the highest top in cell 2, the program questions the state or energy in r²SCAN, r²SCAN+rVV10, PBEsol, HSE06 and DD-PBE0 (changed_orbitals).", "At the lowest site in cell 3, the program questions the state or energy in PBEsol (changed_orbitals)."]}, "run_times": ["further relaxations at one charge, in r²SCAN at the searches' cutoff, in our DFT code, 3 runs (106 atoms): 1,259 to 4,382 s each on 16 vCPUs (AMD EPYC, AMD EPYC 9755, Intel Xeon).", "a stretch of the search for hops, in r²SCAN at the searches' cutoff, in our DFT code, 7 runs (106 atoms): 2,063 to 11,848 s each on 16 vCPUs (AMD EPYC, Intel Xeon).", "a stretch of the search for hops, in r²SCAN at the searches' cutoff, in our DFT code, 7 runs (106 atoms): 3 to 2,052 s each on one H100.", "searches for saddles and their ends with a learned potential, and not DFT, 8 runs (106 atoms): 332 to 698 s each on one shared H100.", "saddles from proposed paths, in r²SCAN at the searches' cutoff, in our DFT code, 4 runs (106 atoms): 244 to 371 s each on one H100.", "bands that could complete a lower chain, in r²SCAN at the searches' cutoff, in our DFT code, 2 runs (106 atoms): 105 to 125 s each on one H100.", "single points in r²SCAN, with the search for lower states, in our DFT code, 13 runs (105 to 106 atoms): 85 to 2,200 s each on 8 vCPUs (AMD EPYC, AMD EPYC 9755, Intel Xeon).", "single points in r²SCAN, then r²SCAN+rVV10, then PBEsol, with the search for lower states, in our DFT code, 8 runs (106 atoms): 305 to 1,105 s each on 8 vCPUs (AMD EPYC, AMD EPYC 9755, Intel Xeon).", "single points in HSE06, then DD-PBE0, with the search for lower states, in our DFT code, 8 runs (106 atoms): 40 to 67 s each on one H100.", "relaxations of the film with the guest taken out, in r²SCAN at the searches' cutoff, in our DFT code, 4 runs (105 atoms): 199 to 456 s each on 4 vCPUs (AMD EPYC, AMD EPYC 9755, Intel Xeon)."]}